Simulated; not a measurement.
{"formula": "V4CuAlC2", "space_group": "P-6m2", "property": "electric field gradients and quadrupole couplings", "method": {"name": "r²SCAN", "program": "dft", "known_error": "In our tests on 74 crystals, 83 quadrupole couplings of various elements lay typically 10% from the measured ones, and within 25% four times in five, though small ones can be far off."}, "notes": ["The gradients are for atoms at rest. Vzz is the tensor's principal value of largest size. A coupling is the size of eQVzz/h, for the isotope's tabulated quadrupole moment Q (Stone, IAEA, INDC(NDS)-0833, 2021). A site's number counts its element's sites in the structure's order."], "caution": "Some of these results are doubtful; see the notes after them.", "structure": {"cell": {"a": 2.88, "c": 12.888}, "sites": [["V", "2g", 0, 0, 0.332], ["V", "2h", "1/3", "2/3", 0.1593], ["Cu", "1a", 0, 0, 0], ["Al", "1d", "1/3", "2/3", 0.5], ["C", "2i", "2/3", "1/3", 0.2444]], "relaxed_in": "r²SCAN", "starting_structure": "a calculated one from the Open Quantum Materials Database"}, "values": {"sites": {"V1": {"Vzz_1e21_V_per_m2": 1.45, "asymmetry": 0.0, "isotope": "51V", "quadrupole_coupling_size_MHz": 1.82, "highest_NQR_line_MHz": 0.39}, "V2": {"Vzz_1e21_V_per_m2": 2.51, "asymmetry": 0.0, "isotope": "51V", "quadrupole_coupling_size_MHz": 3.15, "highest_NQR_line_MHz": 0.676}, "Cu": {"Vzz_1e21_V_per_m2": -4.32, "asymmetry": 0.0, "Vzz_axis": "along c", "isotope": "63Cu", "quadrupole_coupling_size_MHz": 23.0, "highest_NQR_line_MHz": 11.5}, "Al": {"Vzz_1e21_V_per_m2": -3.55, "asymmetry": 0.0, "isotope": "27Al", "quadrupole_coupling_size_MHz": 12.6, "highest_NQR_line_MHz": 3.77}, "C": {"Vzz_1e21_V_per_m2": 0.1, "asymmetry": 0.0}}}, "ground_state": {"method": "r²SCAN", "program": "dft", "energy_above_hull_meV_per_atom": 86, "magnetic_order": "none"}, "notes_on_the_results": {"notes": ["By Löwdin's projections, Cu's d orbitals hold 9.66 electrons, and dxy + dx²−y² − (dxz + dyz)/2 − dz² is +0.04, with z along the axis of Vzz. These counts move charge from anions to cations, so they compare only between sites with like neighbours, and to about 0.03 electron. A positive imbalance makes Vzz more positive, but uneven p orbitals, which aren't counted, often outweigh it.", "At V1, V2, Al and C, a coarser mesh of k-points may change the gradient by up to a quarter, or by 0.04 × 10²¹ V/m² where it is small."]}, "run_times": {"this_property": ["r²SCAN single point with electric field gradients (8 atoms, 5,488 k-points): 17 s on 16 vCPUs (Intel Xeon).", "r²SCAN single point with electric field gradients (8 atoms, 2,420 k-points): 17 s on 4 vCPUs (AMD EPYC).", "r²SCAN single point (8 atoms, 1,156 k-points): 54 s on 4 vCPUs (Intel Xeon).", "Together these used 9.3 vCPU-minutes."]}}